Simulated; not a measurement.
{"formula": "Cs3KNp2Se6", "space_group": "C2/m", "property": "effective masses", "method": {"name": "r²SCAN+rVV10 without spin–orbit coupling or phonons, as the bare bands' conductivity masses, averaged over each edge's carriers at 300 K", "program": "The DFT code and BoltzTraP2 26.3.1", "known_error": "We have no test on magnets or on bands as narrow as its electrons', whose masses depend strongly on the functional, and whose real carriers often hop as small polarons."}, "notes": ["A carrier's mass is the harmonic mean over directions.", "The distance to the next band is the least at one k-point, among the states within 0.1 eV of the edge.", "The masses are averaged over magnetic domains.", "The moments are held in their order, which a real crystal may have lost at 300 K. Another order, even of nearly the same energy, can halve or double a heavy mass.", "Values are capped at 50 mₑ. A heavier mass is only rough, and the interpolation's noise can make it far too light.", "In reality an actinide's 5f bands are much changed by spin–orbit coupling and by correlation, which are left out, so the figures for any edge that is made of them are only a rough guide.", "The remaining notes are on the crystal's structure and ground state.", "A partly filled 5f shell has several states in r²SCAN, and a calculation can end in one that is up to 0.1 eV per atom above the lowest, with another gap and another ranking of the magnetic orders.", "The ground state's moments on neptunium are the spins alone, without the orbital moments that spin–orbit coupling brings. The real moments on neptunium, and their order, may be quite different, or they may vanish.", "r²SCAN puts the filled 5f levels of neptunium too high and the empty ones too low, so the real gap may be much wider than r²SCAN's.", "With spin–orbit coupling a gap in r²SCAN+rVV10 is usually too narrow, so it needn't be nearer the real one than the gap without.", "r²SCAN+rVV10 can choose the wrong magnetic order, or give one to a crystal that really has none."], "caution": "Some of these results are doubtful; see the notes after them.", "values": {"electron_mass_mₑ": "over 50", "electron_masses_by_direction_mₑ": {"along a": 30, "along b": "over 50", "normal to the ab plane": "over 50"}, "electron_density_of_states_mass_mₑ": 14, "effective_density_of_conduction_states_at_300_K_per_cm3": 1.4e+21, "distance_to_the_next_conduction_band_of_its_spin_eV": 0.1, "hole_mass_mₑ": 1.9, "hole_masses_by_direction_mₑ": {"along b": 0.86, "at 5° from c": 3.6, "at 5° from the normal to the bc plane": 7.5}, "hole_density_of_states_mass_mₑ": 2.1, "effective_density_of_valence_states_at_300_K_per_cm3": 7.9e+19, "distance_to_the_next_valence_band_of_its_spin_eV": 0.03}, "structure": {"cell": {"a": 20.718, "b": 4.337, "c": 9.767, "beta": 109.16}, "sites": [["Cs", "2a", 0, 0, 0], ["Cs", "4i", 0.3483, 0, 0.6705], ["K", "2c", 0, 0, 0.5], ["Np", "4i", 0.33, 0, 0.1676], ["Se", "4i", 0.1728, 0, 0.6421], ["Se", "4i", 0.1821, 0, 0.0433], ["Se", "4i", 0.4664, 0, 0.2433]], "relaxed_in": "r²SCAN+rVV10", "starting_structure": "a calculated one from the Alexandria database"}, "ground_state": {"method": "r²SCAN+rVV10", "program": "dft", "energy_above_hull_meV_per_atom": 3, "magnetic_order": "antiferromagnetic"}, "notes_on_the_results": {"notes": ["Electrons: 30.2 mₑ along a, 98 along b and 640 normal to the ab plane, with a harmonic mean of 67. Their density-of-states mass, with all bands and valleys, is 14.4 mₑ. At the edge's own wavevector, the next band of its spin lies 0.10 eV higher. Among the states within 0.1 eV of the edge, that vertical distance is no smaller.", "The gap of these bands, 0.91 eV, is well under HSE06's, 1.76, so their edges may be other states than the real ones, or have other shapes.", "The magnetic cell is twice as large as the crystal's primitive cell. That folds the bands, so the next band can be the same one, brought from another wavevector.", "The remaining notes are on the crystal's structure and ground state.", "The ground state's band edges weren't searched for again with spin–orbit coupling, so its gap with that may be too wide."]}, "run_times": {"this_property": ["r²SCAN+rVV10 single point with band energies, 5 runs (24 atoms, 60 k-points, spin-polarised): from 12 min (bands at 153 k-points) to 38 min (bands at 320 k-points) on 32 vCPUs, summing to 2.2 h.", "BoltzTraP2, band interpolation and Boltzmann transport (24 atoms, 24 bands, 366 irreducible k-points): 7 s on 4 vCPUs (AMD EPYC).", "Together these used 70 vCPU-hours."]}}